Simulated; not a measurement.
{"formula": "Ta2Pt3Se8", "space_group": "Pbam", "property": "point defect", "of": {"defect": "Eu on Pt's site", "site": ["Pt", "2a", 0, 0, 0]}, "method": {"name": "DD-RSH-CAM supercell at one k-point, with the atoms held where r²SCAN left them after a search in PBEsol, and corrected for its size", "program": "VASP 6.6.1, with our DFT code for the band gap and the permittivities, our DFT code for the step to the valence-band top, and pydefect 0.10.1 for the correction", "known_error": "Levels of a 4f shell weren't checked against measurement, but in r²SCAN Eu's lay 1.1 and 2.9 eV nearer the valence band, in two crystals, than an empirical model of spectra puts them. Any check of this hybrid's levels against measurement, here or in the notes, used r²SCAN's step from the supercell's highest filled level to the valence-band top. None was repeated with the hybrid's own step, which is used here. That step is calculated in our DFT code, and is taken to be the same in VASP."}, "notes": ["Where Eu has a partly filled d or f shell, its levels are less sure, since its structures and spins come from semilocal functionals, and a hybrid too can misplace such a shell. Spin–orbit coupling is left out, though it is strong in the f shell of Eu.", "Each charge's spin was set by Hund's rule. Only the nearest neighbours are listed, so longer bonds may be left out."], "values": {"host_band_gap_eV": 1.19, "stable_charges": [1, 0], "transition_levels": [{"charges": "+1/0", "above_valence_band_eV": 1.0, "below_conduction_band_eV": 0.19}]}, "structure": {"cell": {"a": 11.07, "b": 15.297, "c": 3.587}, "sites": [["Pt", "2a", 0, 0, 0], ["Pt", "4g", 0.1441, 0.2778, 0], ["Ta", "4h", 0.2006, 0.8749, 0.5], ["Se", "4g", 0.0308, 0.8418, 0], ["Se", "4g", 0.2216, 0.9996, 0], ["Se", "4h", 0.0667, 0.3747, 0.5], ["Se", "4h", 0.2347, 0.7085, 0.5]], "relaxed_in": "r²SCAN", "starting_structure": "a calculated one from the Materials Project"}, "ground_state": {"method": "r²SCAN", "program": "our DFT code", "energy_above_hull_meV_per_atom": 0, "magnetic_order": "none"}, "notes_on_the_results": {"notes": ["Charges from +1 to −1 were calculated, in a supercell of 78 atoms whose images lie 10.8 Å apart. There, at one mean-value k-point, away from Γ, VASP relaxed eight defect structures with PBEsol, and then, with r²SCAN, the best at each charge that the defect held. A relaxation stops, often at its first step in the second functional, once it is predicted to gain under 4 meV more in the first or 8 meV in the second, and that gain is counted. One that runs out of steps may have up to 50 meV left. The size correction (after Kumagai and Oba) uses a static permittivity of 11.7 to 18.6 by axis. Of two sites it is on the one that is lowest at a charge of +1, by 0.58 eV in PBEsol. Its other charges were started only there, and on another site its levels may differ.", "VASP then ran DD-RSH-CAM on two of the defect's structures and on the perfect cell, with the atoms held. Those are the states that were stable in r²SCAN or might become so, with any other spin that lay lowest in PBEsol but that neither of the two could hold, and the hybrid hasn't tested any other charge. The valence-band top is the perfect cell's highest level, moved by DD-RSH-CAM's own step from its k-point to the true top, and the gap of 1.2 eV is DD-RSH-CAM's by our DFT code. These values leave out spin–orbit coupling, which narrows the ground state's gap by 0.05 eV. The step from the perfect cell's highest filled level to the valence-band top is 0.14 eV, by two DD-RSH-CAM runs in our DFT code on r²SCAN's structures: the perfect supercell at its one k-point, and the crystal's own cell on a k-mesh. Having only one k-point shifts that level, usually downwards through the exact exchange, and counting the step from it cancels that error. DD-RSH-CAM's share of exact exchange falls from 100% at short range to 9% at long range, which is the inverse of the crystal's electronic permittivity, and is half way between at 0.4 Å. Where a band edge is made of d levels whose shell isn't full, DD-RSH-CAM's gap can be far too wide: by 1 to 3 eV in the monoxides from MnO to NiO (Liu et al., 2020, J. Phys.: Condens. Matter 32, 015502). In our tests it is 0.7 eV too wide in TiO₂, whose shell is empty, and in LiCoO₂, whose cobalt has no moment, it is 6.5 eV where HSE06 gives 4.2.", "As the Fermi level rises through the gap, the defect's charge goes from +1 to 0. (+1/0) lies 1.00 eV above the valence-band top and 0.19 eV below the conduction-band bottom. No negative state was found to be stable in the gap.", "Counting from the valence-band top, the study from r²SCAN's energies, in HSE06's gap of 1.2 eV, has (+1/0) at 0.71 eV. That puts (+1/0) 0.46 eV below HSE06's conduction-band bottom.", "At a charge of +1, with six unpaired electrons and 97% of the atoms' spin on one Eu, it has 4 Se at 2.80 Å and 2 Pt at 3.36 Å, where Pt had 4 Se at 2.45 Å. At a charge of 0, with seven unpaired electrons and 99% of the atoms' spin on one Eu, it has 4 Se at 2.80 to 2.86 Å and 2 Pt at 3.40 Å, where Pt had 4 Se at 2.45 Å and 2 Pt at 3.59 Å.", "The remaining notes are on the crystal's structure and ground state.", "At its size, the gap in r²SCAN is typically 20 to 40% too narrow, by our tests, and can be under half the real one."]}, "run_times": {"this_property": ["Our DFT code, r²SCAN DFPT permittivity and Born charges with their ground state (26 atoms, 40 k-points, further k-points of its own for the field's response): 10 s on one H100 GPU.", "Our DFT code, RPA@r²SCAN dielectric matrix at one q-point with its ground state (26 atoms, 3 k-points, 2,534 empty bands, 100 eV screening cutoff): 3.3 min on 16 vCPUs (AMD EPYC).", "Our DFT code, DD-RSH-CAM single point, 2 runs (26 atoms, 24 k-points): 3.5 to 5.7 min each on 32 vCPUs (AMD EPYC).", "Our DFT code, DD-RSH-CAM's screened stand-in single point with band energies (26 atoms, 24 k-points, bands at 2 k-points): 6.4 min on 32 vCPUs (AMD EPYC).", "Our DFT code, r²SCAN single point (26 atoms, 20 k-points): 24 s on 4 vCPUs (AMD EPYC).", "Our DFT code, HSE06 single point with band energies (26 atoms, 24 k-points, bands at 2 k-points): 5.2 min on 32 vCPUs (AMD EPYC).", "Our DFT code, HSE06 single point (26 atoms, 24 k-points): 4.2 min on 32 vCPUs (AMD EPYC).", "Our DFT code, r²SCAN single point with band energies (26 atoms, 32 k-points, bands at 4 k-points): 42 s on 4 vCPUs (AMD EPYC).", "Our DFT code, r²SCAN DFPT Γ-point phonons, permittivity and Born charges with their ground state (26 atoms, 40 k-points, further k-points of its own for the field's response): 15 s on one H100 GPU.", "pydefect, finite-size charge corrections, 9 runs: 2 to 3 s each on 4 vCPUs, summing to 19 s.", "Our DFT code, DD-RSH-CAM single point of the perfect supercell for the step to the valence-band top (78 atoms, 1 k-point): 5.9 min on 16 vCPUs (Intel Xeon).", "Our DFT code, DD-RSH-CAM single point with band edges for the step to the valence-band top (26 atoms, 42 k-points): 9.2 min on 16 vCPUs (Intel Xeon).", "Its runs, timed or not, include those on the perfect crystal, and the semilocal search for the defect's structures."]}}